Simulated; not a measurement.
{"formula": "OsS2", "space_group": "Pa-3", "property": "relaxed structure and ground state", "method": {"name": "MS2", "program": "VASP 6.6.1", "in_general": "The crystal is relaxed with density functional theory in VASP, a plane-wave PAW code, using MS2, a meta-GGA functional, with spin. DFT starts from a learned potential's guess (PET-MAD or PET-OMat) where that lies near the starting structure, and from the starting structure too where the guess goes far. A few collinear magnetic orders are tried wherever a moment survives, and the relaxation keeps the starting symmetry unless such an order lowers it. All this is at 0 K, for perfectly ordered crystals, without zero-point energy, spin–orbit coupling, a Hubbard U or long-range dispersion forces. VASP gives the energies, forces and stresses, and our own optimiser moves the atoms and the cell, with the stress corrected for the finite cutoff. In our tests, runs on one structure settled in states up to 0.17 eV per atom apart, and volumes were up to 8% too small."}, "values": {"volume_Å3_per_atom": 14.76, "density_g_per_cm3": 9.54, "formation_energy_eV_per_atom": -0.301, "band_gap_eV": 0.32, "least_direct_gap_eV": 0.53, "magnetic_order": "none"}, "structure": {"cell": {"a": 5.617}, "sites": [["Os", "4a", 0, 0, 0], ["S", "8c", 0.3862, 0.3862, 0.3862]], "relaxed_in": "MS2", "starting_structure": "a measured one from the Crystallography Open Database", "before_relaxation": {"space_group": "Pa-3", "cell": {"a": 5.619}, "sites": [["Os", "4a", 0, 0, 0], ["S", "8c", 0.3862, 0.3862, 0.3862]]}}, "measured": ["Measured at an unlisted temperature: a = 5.619 Å (Stingl et al., Zeitschrift für Kristallographie, 1992; COD 9008419). The relaxed volume is 0.1% smaller. In the measured cell, the relaxed fractional coordinates put every atom within 0.01 Å of its measured place."], "notes_on_the_results": {"notes": ["Relaxed OsS₂: space group Pa-3, 12 atoms in the primitive cell, 14.76 Å³ per atom, 9.54 g/cm³", "Neighbours: Os has 6 S at 2.35 Å [OsS₆ octahedron, angles 86 to 94°]. S has 1 S at 2.21 Å and 3 Os at 2.35 Å. The shortest Os–Os distance is 3.97 Å.", "Formation energy: −0.301 eV per atom, from hcp Os (space group P6_3/mmc) and orthorhombic S₈ (space group Fddd).", "Magnetism: no moments survive from a start with parallel spins.", "Band gap (MS2): 0.32 eV, indirect, from a point near k = (0.45, 0, 0) to Γ. The least direct gap is 0.53 eV, at Γ. Here k is in the reciprocal axes of the conventional cell."]}, "run_times": {"this_calculation": ["VASP, MS2 single point, 3 runs (12 atoms): from 66 s (128 k-points) to 1.8 min (32 k-points, spin-polarised, light settings) on 4 vCPUs, summing to 4.4 min.", "The learned potential PET-OMat, finite-difference Hessian to precondition DFT's relaxation (12 atoms): 14 s on 4 vCPUs (Intel Xeon).", "VASP, MS2 relaxation (12 atoms, 54 k-points, 3 steps): 3.3 min on 4 vCPUs (Intel Xeon).", "VASP, MS2 single point with band energies (12 atoms, 108 k-points, bands at 79 k-points): 7.4 min on 4 vCPUs (AMD EPYC).", "Together these used 62 vCPU-minutes."]}}